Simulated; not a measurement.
{"formula": "Cu2Al2TeS3", "space_group": "C2", "property": "Raman spectrum", "method": {"name": "harmonic modes at Γ, from force constants, Born charges and Raman tensors by perturbation theory in r²SCAN, with Placzek's formula for a powder's areas at 532 nm and 300 K, off resonance", "program": "The DFT code, with our own scripts for the modes, their symmetries and their areas", "known_error": "In our tests on 40 insulators, half of 110 measured Raman lines were met within 1.4%, and nine in ten within 7%; the line of largest area was the one that is measured strongest in 8 of 10 crystals (whose spectra we took from memory), and no efficiency was set against a measured one."}, "notes": ["Strongest means of largest area. Widths aren't calculated, and a narrow line may stand taller.", "Only a few kinds of bond are examined in naming a mode's motion, so it may also stretch others.", "The values leave out spin–orbit coupling.", "The remaining notes are on the crystal's structure and ground state.", "r²SCAN puts Cu's and Ag's filled d levels too high, so such a compound's gap is typically 0.6 to 1.1 eV too narrow, and can close."], "caution": "Some of these results are doubtful; see the notes after them.", "values": {"lines_allowed_by_symmetry": 21, "strongest_line_cm-1": 279, "strongest_line_percent_of_area": 51, "strongest_line_efficiency_1e-9_per_cm_per_sr": 1800, "total_efficiency_1e-9_per_cm_per_sr": 3500, "lines": [{"frequency_cm-1": 73, "symmetry": "B", "area_percent_of_strongest": 14, "kinetic_energy_and_motion": "Cu 69%"}, {"frequency_cm-1": 76, "symmetry": "A", "area_percent_of_strongest": 1, "kinetic_energy_and_motion": "Cu 75%"}, {"frequency_cm-1": 97, "symmetry": "B", "area_percent_of_strongest": 1, "kinetic_energy_and_motion": "Cu 50%, Te 36%"}, {"frequency_cm-1": 101, "symmetry": "A", "area_percent_of_strongest": 6, "kinetic_energy_and_motion": "Cu 81%"}, {"frequency_cm-1": 124, "symmetry": "B", "area_percent_of_strongest": "<1", "kinetic_energy_and_motion": "Cu 38%, Al 30%, S 28%"}, {"frequency_cm-1": 141, "symmetry": "A", "area_percent_of_strongest": 4, "kinetic_energy_and_motion": "Cu 54%, Al 22%, S 22%"}, {"frequency_cm-1": 164, "symmetry": "A", "area_percent_of_strongest": 2, "kinetic_energy_and_motion": "Cu 33%, Te 32%, Al 19%"}, {"frequency_cm-1": 173, "symmetry": "B", "area_percent_of_strongest": 3, "kinetic_energy_and_motion": "Te 53%, Cu 42%"}, {"frequency_cm-1": 188, "symmetry": "B", "area_percent_of_strongest": 9, "kinetic_energy_and_motion": "S 44%, Al 24%, Cu 22%; stretches Cu–S"}, {"frequency_cm-1": 232, "symmetry": "A", "area_percent_of_strongest": 12, "kinetic_energy_and_motion": "S 54%, Al 27%"}, {"frequency_cm-1": 250, "symmetry": "A", "area_percent_of_strongest": 15, "kinetic_energy_and_motion": "S 85%; stretches Cu–S"}, {"frequency_cm-1": 259, "symmetry": "B", "area_percent_of_strongest": 17, "kinetic_energy_and_motion": "S 80%; stretches Cu–S"}, {"frequency_cm-1": 268, "symmetry": "B", "area_percent_of_strongest": 3, "kinetic_energy_and_motion": "S 93%; stretches Cu–S"}, {"frequency_cm-1": 279, "symmetry": "A", "area_percent_of_strongest": 100, "kinetic_energy_and_motion": "S 77%, Al 18%"}, {"frequency_cm-1": 292, "symmetry": "B", "area_percent_of_strongest": 6, "kinetic_energy_and_motion": "Al 43%, S 42%"}, {"frequency_cm-1": 365, "symmetry": "A", "area_percent_of_strongest": 1, "kinetic_energy_and_motion": "Al 72%, S 24%"}, {"frequency_cm-1": 373, "symmetry": "B", "area_percent_of_strongest": "<1", "kinetic_energy_and_motion": "S 61%, Al 37%; stretches Al–S"}, {"frequency_cm-1": 406, "symmetry": "B", "area_percent_of_strongest": "<1", "kinetic_energy_and_motion": "Al 65%, S 35%; stretches Al–S"}, {"frequency_cm-1": 408, "symmetry": "A", "area_percent_of_strongest": "<1", "kinetic_energy_and_motion": "Al 51%, S 49%; stretches Al–S"}, {"frequency_cm-1": 423, "symmetry": "A", "area_percent_of_strongest": "<1", "kinetic_energy_and_motion": "Al 67%, S 33%; stretches Al–S"}, {"frequency_cm-1": 426, "symmetry": "B", "area_percent_of_strongest": "<1", "kinetic_energy_and_motion": "S 51%, Al 49%; stretches Al–S"}], "optical_modes_by_where_symmetry_allows_them": {"Raman and infrared": "10A + 11B"}, "mean_electronic_permittivity": 6.75}, "structure": {"cell": {"a": 12.073, "b": 5.477, "c": 5.485, "beta": 116.09}, "sites": [["Cu", "4c", 0.1373, 0, 0.8612], ["Al", "4c", 0.1321, 0.5441, 0.4006], ["Te", "2a", 0, 0.2658, 0], ["S", "2b", 0, 0.7727, 0.5], ["S", "4c", 0.25, 0.2785, 0.7402]], "relaxed_in": "r²SCAN", "starting_structure": "a calculated one from the Open Quantum Materials Database"}, "ground_state": {"method": "r²SCAN", "program": "dft", "energy_above_hull_meV_per_atom": 46, "magnetic_order": "none"}, "notes_on_the_results": {"notes": ["In the vibration at 279 cm⁻¹, with the largest move of an atom taken as 0.1 Å, the first-order changes of length include +0.03 to +0.04 Å for Al–S (2.27 to 2.30 Å long), −0.08 to −0.02 Å for Cu–S (2.31 to 2.34 Å long, and changing most at 2.33) and +0.06 Å for Al–Te (2.57 Å long).", "For the three strongest lines, the sites with at least 15% of the kinetic energy are: S2 (69%) and Al (18%) in the A line at 279 cm⁻¹; S1 (43%) and S2 (37%) in the B line at 259 cm⁻¹; S2 (84%) in the A line at 250 cm⁻¹. An element's sites are numbered in the structure's order.", "With a least direct gap of only 1.62 eV in r²SCAN, the Raman strengths are rough, and in our test a gap of 1.2 eV gave ZnO the wrong strongest line. They grow fast as a gap narrows, so any error in the gap shows in them, and a laser of 2.33 eV that is near the real gap, or above it, gives other strengths, by resonance.", "Polar modes are given at their transverse frequencies, with only the Raman area that is scattered within about 15 cm⁻¹ of those. Their longitudinal and oblique waves scatter at other frequencies, up to 469 cm⁻¹, and are left out of the lines, the total and the shares.", "A separate calculation of its harmonic spectrum, by frozen waves, found no imaginary mode at its own wavevectors."]}, "run_times": {"this_property": ["r²SCAN DFPT Γ-point phonons, permittivity and Born charges with their ground state (8 atoms, 96 k-points, further k-points of its own for the field's response): 49 s on 16 vCPUs (AMD EPYC).", "r²SCAN DFPT Raman tensors and χ⁽²⁾ with their ground state (8 atoms, 5×5×5 k-mesh, 8×8×8 k-mesh for the density and further k-points of its own for the field's response): 3.6 min on 16 vCPUs (AMD EPYC).", "Together these used 71 vCPU-minutes."]}}